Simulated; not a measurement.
{"formula": "La6GaSn", "space_group": "P4/mmm", "property": "plasma frequency and Fermi velocity", "method": {"name": "r²SCAN", "program": "The DFT code and BoltzTraP2 26.3.1", "known_error": "In our tests on 28 metals, its plasma frequencies missed the measured ones by 13% in the median and were mostly too high, most of all in the magnets Fe and FeSn, at 1.7 and 2.6 times the measured."}, "notes": ["BoltzTraP2 interpolated the bands from 1330 irreducible k-points. The sums over the Fermi surface are at 300 K, without spin–orbit coupling. The plasma frequency is Drude's, unscreened. All electrons are taken to have one mean free path λ, which isn't calculated. Correlations that make electrons heavier are left out.", "These are the figures of the magnetic order that is given, and can change much with that order."], "caution": "The crystal's structure or ground state is in some doubt; see the notes after the results.", "values": {"plasma_frequency_eV": 3.63, "rms_fermi_velocity_1e5_m_per_s": 3.67, "resistivity_times_mean_free_path_1e-16_ohm_m2": 14.8, "spin_polarisation_of_current_percent": 1}, "structure": {"cell": {"a": 5.004, "c": 9.98}, "sites": [["La", "1a", 0, 0, 0], ["La", "1b", 0, 0, 0.5], ["La", "4i", 0, 0.5, 0.2443], ["Ga", "1c", 0.5, 0.5, 0], ["Sn", "1d", 0.5, 0.5, 0.5]], "relaxed_in": "r²SCAN", "starting_structure": "a calculated one from the Alexandria database"}, "ground_state": {"method": "r²SCAN", "program": "dft", "energy_above_hull_meV_per_atom": 47, "magnetic_order": "ferromagnetic", "kind_of_order_is_decided_in_this_method": false}, "notes_on_the_results": {"notes": ["The resistivity times λ is 14.6 × 10⁻¹⁶ Ω m² in the ab plane and 15.1 along c, with a harmonic mean of 14.8.", "The mean plasma frequency is 2.58 eV for the majority spin and 2.55 eV for the minority spin, which add in squares. In these sums the two spins have 0.60 and 0.56 states per eV and atom, with root-mean-square velocities of 3.63 and 3.72 × 10⁵ m/s. With one relaxation time, the current's spin polarisation is 1%, in favour of the majority spin.", "The remaining notes are on the crystal's structure and ground state.", "The magnetic order is undecided, since the lowest states are too close to rank with confidence. DFT often gives a metal weak moments that the real one lacks, so this one's may not be real."]}, "run_times": {"this_property": ["r²SCAN single point with band energies, 10 runs (8 atoms, 384 k-points, spin-polarised): from 23 s (bands at 40 k-points) to 52 s (bands at 665 k-points) on 16 vCPUs (AMD EPYC), summing to 6.3 min.", "BoltzTraP2, band interpolation and Boltzmann transport, 5 runs (8 atoms): from 4 s (19 bands, 93 irreducible k-points) to 21 s (18 bands, 1,330 irreducible k-points) on 4 vCPUs (AMD EPYC), summing to 43 s.", "Together these used 1.7 vCPU-hours."]}}